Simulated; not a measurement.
{"formula": "Nb6RuZn", "space_group": "Pm-3", "property": "relaxed structure and formation energy", "method": {"name": "r²SCAN", "program": "dft", "known_error": "On alloys and other crystals with few anions or none in our tests, it missed measured formation enthalpies by 0.05 eV per atom and volumes by 1.5% on average. Its competing phases and elements may have used any of our builds. Put on one zero, their energies agreed within 0.13 meV per atom in nine of ten, but about one magnetic run in fifty ended in another state."}, "notes": ["A learned potential took the relaxation's first steps, and DFT finished it. No distortion of lower symmetry was looked for, except any that an order of spins or orbitals brings, so the crystal may be unstable against one.", "The hull is built from a list of measured and predicted phases of these elements, in the same method. Most of those were relaxed by a learned potential and then loosely by DFT, which in a few left the potential's cell as it was.", "In our tests the cohesive energies of 22 transition metals missed by 0.4 eV per atom on average, and a compound carries its elements' errors in proportion.", "The states at the Fermi level are averaged over about 0.1 eV.", "The formation energy is relative to bcc Nb, hcp Ru and hcp Zn.", "Our list of phases has no other structure of this formula, so none was compared."], "structure": {"cell": {"a": 5.141}, "sites": [["Nb", "6f", 0.2455, 0, 0.5], ["Ru", "1a", 0, 0, 0], ["Zn", "1b", 0.5, 0.5, 0.5]], "relaxed_in": "r²SCAN", "before_relaxation": {"source": "a calculated one, made by putting other elements into a structure from the Materials Project or the Crystallography Open Database and relaxing it with the learned potential PET-OMat", "space_group": "Pm-3", "cell": {"a": 5.175}, "sites": [["Nb", "6f", 0.2456, 0, 0.5], ["Ru", "1a", 0, 0, 0], ["Zn", "1b", 0.5, 0.5, 0.5]]}}, "values": {"formation_energy_eV_per_atom": -0.169, "energy_above_hull_meV_per_atom": 12, "cohesive_energy_eV_per_atom": 5.96, "band_gap_eV": 0.0, "states_at_fermi_level_per_eV_per_atom": 0.56, "unenhanced_sommerfeld_coefficient_mJ_per_K2_per_mol_of_atoms": 1.32, "density_g_per_cm3": 8.84, "volume_Å3_per_atom": 16.99, "magnetic_order": "none", "dimensions_of_bonding": 3, "is_polar": false, "nearest_neighbours_Å": {"Nb–Nb": 2.52, "Nb–Ru": 2.86, "Nb–Zn": 2.88}, "neighbours": {"Nb": "10 Nb (1 at 2.52, 1 at 2.62 and 8 at 3.15 Å), 2 Ru at 2.86 Å and 2 Zn at 2.88 Å", "Ru": "12 Nb at 2.86 Å [icosahedron]", "Zn": "12 Nb at 2.88 Å [icosahedron]"}, "lowest_mixture_of_other_formulas": [{"formula": "Nb7Ru", "space_group": "I4/mmm", "share_of_atoms": 0.536, "formation_energy_eV_per_atom": -0.143, "structure_is_from": "Alexandria"}, {"formula": "Nb3Ru", "space_group": "P4/mmm", "share_of_atoms": 0.232, "formation_energy_eV_per_atom": -0.247, "structure_is_from": "OQMD"}, {"formula": "Nb6Zn7", "space_group": "R-3m", "share_of_atoms": 0.232, "formation_energy_eV_per_atom": -0.204, "structure_is_from": "the Materials Project"}], "energy_above_that_mixture_meV_per_atom": 12}, "notes_on_the_results": {"notes": ["No lower state came from starting with parallel spins."]}, "run_times": {"relaxation_and_ground_state": ["The learned potential PET-MAD, first guess at the structure, which DFT may not use (8 atoms): 10 s on 4 vCPUs (AMD EPYC).", "r²SCAN single point, 5 runs (8 atoms): from 4 s (250 k-points, light settings) to 20 s (250 k-points, spin-polarised, light settings) on 4 vCPUs (Intel Xeon), summing to 57 s.", "r²SCAN relaxation (8 atoms, 250 k-points, 5 steps): 9 s on 4 vCPUs (Intel Xeon 6975P-C).", "r²SCAN single point with band energies (8 atoms, 432 k-points, bands at 100 k-points): 9 s on 4 vCPUs (Intel Xeon 6975P-C).", "Together these used 5.7 vCPU-minutes."]}}